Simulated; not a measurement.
{"title": "Selective deposition: binding and first reactions of HfI₄ [hafnium tetraiodide] on bare TiN(100)", "notation": "A star marks what is bound to the surface.", "series": [{"series": "Selective deposition: HfI₄ [hafnium tetraiodide] on each surface", "what_changes": "the surface"}, {"series": "Selective deposition: each precursor on bare TiN(100)", "what_changes": "the precursor"}], "method": {"slab": "The slab was cut from the bulk crystal, with 4 atomic layers. The lowest 2 are held at the bulk's places. For this record DFT relaxed all but the 52 held atoms of the slab's 104 (Ti₅₂N₅₂), in a periodic cell of 10.77 by 10.77 Å at 90° (1.16 nm²) that is 25 Å high.", "dft": "Plane-wave PAW DFT, with a cutoff of 510 eV (around which the plane waves fade out), a 3×3 mesh of k-points centred on Γ, Gaussian smearing of 0.2 eV and a dipole correction. Each gas is one molecule in a box, at the same cutoff. Structures were converged on r²SCAN+rVV10's own forces, to 0.03 eV/Å unless a doubt says otherwise, by our optimiser, in which a learned potential only chooses the next point. Each energy is then a single point with a search for lower electronic states, magnetic ones included. The values in optB88-vdW, rev-vdW-DF2 and RPBE are such single points on r²SCAN+rVV10's structures, and not those methods' own minima or saddles. RPBE has no dispersion term, so can put a state that dispersion binds, as it does a large adsorbed molecule, far too high.", "search_for_poses": "Poses of the whole molecule were proposed by the learned potential PET-MAD-S 1.6.0 and another learned potential, from 208 starts and by brief heating. DFT relaxed 4 of the lowest. The bound state is the lowest that stayed whole, of those and of the reactions' own starts, and a lower one may exist.", "search_for_reactions": "The sorts of reaction were chosen by rule, from the molecule's groups and the face's sites. Each was searched with the potential PET-MAD (PET-MAD-S 1.6, learned from r²SCAN without spin), with D3(BJ) added, from many docked starts at a few sites of each kind and from the lowest poses, by climbing from half-made bonds and by driving them. DFT followed the likeliest paths of the likeliest sorts, going by their tops and by how firmly their products are held. A product is its own path's, and a lower one may lie at another site. A saddle has a negative curvature in DFT, and was followed down on both sides. No barrier was searched for between the gas, the bound state and a path's own start. A lower path, or another reaction altogether, may exist.", "warnings": "The optimiser's points go through the program's interface for dynamics, which can warn of a trajectory's energy whenever the search jumps to an unrelated structure. A real change of electronic state at a given structure shows against its single point, and is then listed as a doubt.", "states": "All of these are r²SCAN+rVV10's, unless a key names another method. An atom's number is its place in the cell, and a bonded neighbour is any atom within about 1.3 times the sum of the covalent radii, which at a saddle can be a mere contact. Energies count from the surface before the step, with any arriving gas far away. An imaginary wavenumber is from DFT's curvature along a direction that the optimiser's model gave, so its size is a lower limit. Atoms' moments are Hirshfeld's. Where a molecule has no bound empty level, its LUMO is a state of its box. A d band's centre is taken from 10 eV below the Fermi level to 5 eV above. The dipole is the whole cell's, and is positive where its positive end is on top. Lists of vibrations hold the other atoms still, and so can give a smaller imaginary one. Positions are those of the molecule and the atoms that hold it, with the vacuum along +z."}, "known_errors": ["This method's transition states missed our check against measurements: r²SCAN+rVV10 put 18 of 19, mostly of small molecules on silicon and metals, lower against the gas than experiments do, and was off by 0.38 eV on average (76% of their mean size, or 3.7 decades in a rate at 250 °C), and rev-vdW-DF2 by 0.30 eV (59%). A second check judged r²SCAN+rVV10's mean errors by pass marks that we fixed beforehand. Its measurements are mostly of small molecules, and its desorptions mostly of weakly bound ones, near 200 K. The 55 free-energy barriers to desorption from metals were 22% off, mostly too high, which passes, but is no better than guessing one value for all (rev-vdW-DF2 was 30% off, mostly too low, and misses). Without Au and Ag r²SCAN+rVV10's error is 32%, which would miss. The 31 on bare oxides and graphite were 18% off, which passes (rev-vdW-DF2 was 29% off, and misses). The 20 prefactors of desorption were 1.5 decades off, mostly too high, which only just passes, but is no better than guessing one value for all. The 16 free-energy barriers to a first reaction on metals were 26% off, mostly too low, which misses (rev-vdW-DF2 was 26% off, mostly too low, and misses). The 14 free-energy barriers to a layer's decomposition on metals were 51% off, mostly too high, which misses, and is no better than guessing one value for all (rev-vdW-DF2 was 50% off, and misses). The worst was four times too high, in a perfect layer that left its fragments no free site, and 3 more layers gave no value. The 10 chances that a precursor reacts at a collision were 4.2 decades off, too high in 8, which misses, and is no better than guessing one value for all (rev-vdW-DF2 was 4.0 decades off, too high in 8, and misses). About half of those references are our estimates from the dose that saturates a face, whereas the calculation is for its best site. The 12 chances that H₂ or CH₄ reacts at a collision with a metal were 1.6 decades off, too high in 12, which passes (rev-vdW-DF2 was 1.0 decades off, too high in 10, and passes). The 43 full layers' densities were 27% off, which misses. On metals the outcome was right for 42 of 43 molecules that react on heating, and 18 of 27 that leave whole, which misses. Another 5 of its slowest cases hadn't ended. No rate was checked for a precursor of Mo, Ru or Hf, on a native oxide, or for any precursor on a layer.", "In r²SCAN+rVV10, 39 bound states moved by 0.02 eV on average (1% of the binding), and by 0.2 eV at most. The tops of 34 fastest reactions moved by 0.11 eV (11% of the barrier): four were lower by 0.1 to 0.5 eV, and three were higher, the worst by 0.8 and 1.2 eV. Once a slower reaction's top fell by 0.5 eV, which made it the fastest. Both searches share their potentials and their rules for sites, so they can miss the same path.", "Outside the rates, energies are electronic ones, extrapolated to no smearing, with no zero-point, thermal or entropy terms and no spin–orbit coupling. They hold for this slab and coverage, and the slab's size wasn't varied for this case.", "The face is one ideal slab, without steps, defects or impurities other than any that its description names, and it carries one such molecule in each cell.", "These are calculated steps on ideal slabs, and no forecast of whether or where a film grows, even where the methods agree. A rule that we built on such steps called 22 of 50 published cases of selective deposition rightly (44%), where always saying “no selectivity” gets 25."], "binding": {"value": {"quantity": "adsorption energy, which is negative where it binds. With its sign turned it's the barrier to desorption, if none lies in the way of adsorption", "eV": {"r²SCAN+rVV10": -3.93, "optB88-vdW": -3.59, "rev-vdW-DF2": -3.45, "RPBE": -1.33}, "agreement": "The slab's 3 methods with dispersion agree on the sign, and span 0.48 eV, or 12% of r²SCAN+rVV10's value. RPBE, without dispersion, has the same sign as r²SCAN+rVV10."}, "relaxed_poses_above_the_lowest_in_r²SCAN+rVV10_eV": "0.00, 0.00, 0.00, 0.00. These are the relaxations' own energies, before any search for a lower magnetic state.", "held_by": "1 bond between its Hf and the face's N and 4 bonds between its I and the face's Ti", "shortest_distances_Å": {"its Hf to the face's N": 2.04, "its I to the face's Ti": 2.97}, "its_most_stretched_bond": "Hf–I, by 6%", "states": {"the surface alone": {"bonded_neighbours_Å": {"Ti84": "N71 2.00, N97 2.12, N93 2.12, N92 2.12, N96 2.12", "N92": "Ti80 2.12, Ti83 2.12, Ti84 2.12, Ti79 2.12, Ti58 2.16"}, "bader_charges_e": {"Ti84": 1.84, "N92": -1.78}, "work_function_eV": 2.79, "d_band_centres_from_the_fermi_level_eV": {"Ti84": 0.6}, "dipole_e_Å": -0.14}, "the free molecule": {"bonded_neighbours_Å": {"Hf105": "I108 2.66, I107 2.66, I109 2.66, I106 2.66", "I109": "Hf105 2.66"}, "bader_charges_e": {"Hf105": 2.0, "I109": -0.5}, "homo_lumo_gap_eV": {"r²SCAN+rVV10": 3.94}}, "the bound molecule": {"bonded_neighbours_Å": {"Ti84": "N97 2.05, N71 2.09, N96 2.13, N93 2.14, N92 2.22, I109 2.97", "N92": "Hf105 2.04, Ti58 2.12, Ti84 2.22, Ti79 2.22, Ti83 2.22, Ti80 2.23", "Hf105": "N92 2.04, I107 2.83, I109 2.83, I106 2.83, I108 2.83", "I109": "Hf105 2.83, Ti84 2.97"}, "bader_charges_e": {"Ti84": 1.79, "N92": -1.93, "Hf105": 1.92, "I109": -0.6, "sum over the atoms from the gas": -0.48}, "work_function_eV": 3.88, "dipole_e_Å": -0.87}}, "vibrations": {"method": "r²SCAN+rVV10, harmonic, with imaginary wavenumbers written as negative", "moving_atoms": "HfI4N", "zero_point_energy_less_the_reactants_eV": 0.03, "wavenumbers_per_cm": [553, 482, 481, 166, 166, 151, 117, 112, 80, 80, 80, 79, 72, 72, 72, 37, 37, 29]}, "positions_Å": "Ti58 0.41 8.70 10.48; N71 2.47 9.11 10.27; Ti79 -1.75 8.27 12.36; Ti80 -0.01 10.87 12.36; Ti83 0.84 6.53 12.36; Ti84 2.58 9.13 12.36; N92 0.41 8.70 12.60; N93 2.09 11.21 12.34; N96 2.92 7.02 12.34; N97 4.60 9.54 12.32; Hf105 0.41 8.70 14.64; I106 -0.11 11.41 15.28; I107 -2.29 8.18 15.28; I108 0.93 5.99 15.28; I109 3.12 9.22 15.28"}, "reactions": [{"sort": "scission of its Hf–I bond", "equation": "HfI₄ → HfI₃* + I*", "reacting_bonds": {"where_the_path's_search_began": "over one Ti atom", "bonds_to_break": ["Hf105–I107"], "pairs_that_the_search_drew_together": ["Hf105–Ti82", "I107–Ti82"]}, "outcome": "One saddle was found on the path.", "values": [{"quantity": "barrier, from the bound molecule to the highest saddle", "eV": {"r²SCAN+rVV10": 1.03, "optB88-vdW": 0.99, "rev-vdW-DF2": 1.02, "RPBE": 0.95}, "agreement": "The slab's 3 methods with dispersion span 0.04 eV, or 4% of r²SCAN+rVV10's value."}, {"quantity": "energy of the highest saddle, from the reactants apart", "eV": {"r²SCAN+rVV10": -2.89, "optB88-vdW": -2.61, "rev-vdW-DF2": -2.43, "RPBE": -0.38}, "agreement": "The slab's 3 methods with dispersion agree on the sign, and span 0.46 eV, or 16% of r²SCAN+rVV10's value. RPBE, without dispersion, has the same sign as r²SCAN+rVV10."}, {"quantity": "reaction energy with all the products on the surface, from the reactants apart", "eV": {"r²SCAN+rVV10": -2.94, "optB88-vdW": -2.59, "rev-vdW-DF2": -2.4, "RPBE": -0.4}, "agreement": "The slab's 3 methods with dispersion agree on the sign, and span 0.54 eV, or 18% of r²SCAN+rVV10's value. RPBE, without dispersion, has the same sign as r²SCAN+rVV10."}], "states": [{"state": "the path's start", "is": "a minimum", "energy_eV": -3.92, "lengths_Å": {"Hf105–I107": 2.83, "Hf105–Ti82": 3.18, "I107–Ti82": 2.97}, "bonded_neighbours_Å": {"Ti82": "N94 2.05, N69 2.09, N103 2.13, N95 2.14, N104 2.22, I107 2.97", "Hf105": "N104 2.04, I108 2.83, I106 2.83, I109 2.83, I107 2.83", "I107": "Hf105 2.83, Ti82 2.97"}, "bader_charges_e": {"Ti82": 1.79, "Hf105": 1.92, "I107": -0.6, "sum over the atoms from the gas": -0.48}, "work_function_eV": 3.88, "dipole_e_Å": -0.87, "other_bonds_since_the_reactants": "Ti79–I108, Ti83–I109, Ti91–I106 and N104–Hf105 formed"}, {"state": "the saddle", "is": "a saddle", "energy_eV": -2.89, "lengths_Å": {"Hf105–I107": 4.32, "Hf105–Ti82": 3.08, "I107–Ti82": 3.73}, "imaginary_wavenumber_per_cm": 33, "bonded_neighbours_Å": {"Ti82": "N94 2.03, N69 2.06, N95 2.12, N103 2.14, N104 2.24", "Hf105": "N104 2.03, I109 2.77, I106 2.77, I108 2.81", "I107": "Ti86 2.85"}, "bader_charges_e": {"Ti82": 1.72, "Hf105": 1.77, "I107": -0.64, "sum over the atoms from the gas": -0.62}, "moments_muB": {"cell": 0.62, "Ti82": 0.28, "Hf105": 0.22, "I107": 0.02}, "work_function_eV": 4.17, "dipole_e_Å": -1.06, "other_bonds_since_the_reactants": "Ti79–I108, Ti83–I109, Ti86–I107, Ti91–I106 and N104–Hf105 formed"}, {"state": "the path's end", "is": "a minimum", "energy_eV": -2.94, "lengths_Å": {"Hf105–I107": 5.0, "Hf105–Ti82": 3.09, "I107–Ti82": 4.23}, "bonded_neighbours_Å": {"Ti82": "N94 2.03, N69 2.06, N95 2.12, N103 2.13, N104 2.23", "Hf105": "N104 2.02, I109 2.76, I106 2.77, I108 2.81", "I107": "Ti86 2.79"}, "bader_charges_e": {"Ti82": 1.7, "Hf105": 1.73, "I107": -0.64, "sum over the atoms from the gas": -0.66}, "moments_muB": {"cell": 0.94, "Ti82": 0.34, "Hf105": 0.32, "I107": 0.02}, "work_function_eV": 4.26, "dipole_e_Å": -1.12, "other_bonds_since_the_reactants": "Ti79–I108, Ti83–I109, Ti86–I107, Ti91–I106 and N104–Hf105 formed"}], "vibrations_at_its_top": {"method": "r²SCAN+rVV10, harmonic, with imaginary wavenumbers written as negative", "moving_atoms": "HfI4N", "zero_point_energy_less_the_reactants_eV": 0.02, "wavenumbers_per_cm": [575, 483, 479, 187, 152, 145, 111, 102, 81, 72, 67, 65, 57, 44, 38, 33, 30, -26]}, "positions_Å": {"the saddle": "N69 9.94 4.15 10.27; Ti79 9.10 8.38 12.35; Ti82 9.97 4.04 12.33; Ti83 11.71 6.64 12.34; Ti86 12.45 2.48 12.38; Ti91 7.36 5.76 12.33; N94 10.33 2.05 12.29; N95 12.03 4.55 12.31; N103 7.87 3.69 12.33; N104 9.53 6.23 12.53; Hf105 9.59 6.14 14.55; I106 7.16 5.08 15.36; I107 11.85 2.51 15.16; I108 8.89 8.76 15.28; I109 12.23 6.53 15.31", "the path's end": "N69 9.94 4.15 10.27; Ti79 9.10 8.39 12.35; Ti82 9.96 4.05 12.33; Ti83 11.71 6.64 12.34; Ti86 12.45 2.47 12.40; Ti91 7.35 5.76 12.33; N94 10.34 2.06 12.34; N95 12.03 4.54 12.32; N103 7.86 3.70 12.33; N104 9.52 6.23 12.52; Hf105 9.54 6.17 14.54; I106 7.09 5.17 15.35; I107 12.47 2.17 15.18; I108 8.94 8.82 15.28; I109 12.18 6.36 15.32"}}], "rates": {"about": "Rates are by transition-state theory, from each named method's energies on r²SCAN+rVV10's structures, with a value for each temperature. The spread is the range of the methods' logarithms. rev-vdW-DF2 and optB88-vdW are close kin, so their agreement shows little. Gases are ideal, with their translation, rigid rotation, symmetry number and spin. Calculated vibrations are r²SCAN+rVV10's harmonic ones, of the whole molecule and of the surface's light atoms that it engages. A small imaginary one counts as real, and any under 50 cm⁻¹ is raised to that. Every site is taken to cover 0.2 nm², to match the calculated one, to ignore its neighbours and to trap each molecule that strikes it while it's empty. Desorption follows from that by detailed balance. “At once” marks a constant over kT/h, about 10¹³ s⁻¹, where this theory fails and no spread is given. A reaction's rate is how fast an unreacted site is converted for good, if that were its only reaction. A product can fall back until its by-product leaves, or until a further step uses it up, which is assumed to take a second. Only the time that a site spends unreacted is counted, so a rate can exceed that step's. The rate includes the wait for a molecule, so it can't exceed the collisions, and methods that all reach that limit may still differ on the barrier. Tunnelling, other conformers and a weakly bound molecule's free gliding are left out, so the spread isn't the whole error. These are single steps on an ideal face, and not rates of growth.", "celsius": [150, 250, 350, 450], "gas_pressure_Pa": 10, "log10_collisions_with_a_site_per_second": [4.0, 3.9, 3.9, 3.9], "the_whole_molecule": {"vibrations": "calculated", "entropy_of_adsorption_J_per_mol_K_at_250_C_and_1_bar": -206, "desorption": {"log10_prefactor_per_second_at_250_C": 18.5, "arrhenius_activation_energy_eV_at_250_C": {"r²SCAN+rVV10": 3.81, "rev-vdW-DF2": 3.33, "optB88-vdW": 3.48}, "log10_rate_constant_per_second": {"r²SCAN+rVV10": [-26.9, -18.2, -12.3, -8.1], "rev-vdW-DF2": [-21.2, -13.6, -8.5, -4.8], "optB88-vdW": [-23.0, -15.0, -9.6, -5.8], "spread": [5.7, 4.6, 3.8, 3.3]}}, "log10_share_of_sites_taken_if_it_did_not_react": {"r²SCAN+rVV10": [0.0, 0.0, 0.0, 0.0], "rev-vdW-DF2": [0.0, 0.0, 0.0, 0.0], "optB88-vdW": [0.0, 0.0, 0.0, 0.0], "spread": [0.0, 0.0, 0.0, 0.0]}}, "reactions": [{"equation": "HfI₄ → HfI₃* + I*", "note": "By r²SCAN+rVV10 at 150 °C its product mostly falls back, so its rate rests on the assumed further step, and would be higher if that is quicker.", "vibrations": "calculated", "over_its_transition_state_from_the_bound_molecule": {"log10_prefactor_per_second_at_250_C": 12.8, "arrhenius_activation_energy_eV_at_250_C": {"r²SCAN+rVV10": 1.03, "rev-vdW-DF2": 1.02, "optB88-vdW": 0.99}, "log10_rate_constant_per_second": {"r²SCAN+rVV10": [0.5, 2.9, 4.5, 5.7], "rev-vdW-DF2": [0.7, 3.0, 4.6, 5.7], "optB88-vdW": [1.1, 3.3, 4.9, 6.0], "spread": [0.6, 0.4, 0.4, 0.3]}}, "log10_reverse_rate_constant_per_second": {"r²SCAN+rVV10": [11.7, 11.8, 11.8, 11.9], "rev-vdW-DF2": [12.5, 12.4, 12.4, 12.4], "optB88-vdW": [12.4, 12.3, 12.3, 12.3], "spread": [0.8, 0.6, 0.6, 0.5]}, "log10_rate_of_first_reaching_its_product_per_site_per_second": {"r²SCAN+rVV10": [0.5, 2.9, 3.8, 3.9], "rev-vdW-DF2": [0.7, 3.0, 3.8, 3.9], "optB88-vdW": [1.1, 3.2, 3.9, 3.9], "spread": [0.6, 0.3, 0.1, 0.0]}, "log10_rate_per_site_per_second": {"r²SCAN+rVV10": [-11.1, -8.9, -7.3, -6.2], "rev-vdW-DF2": [-11.8, -9.4, -7.8, -6.6], "optB88-vdW": [-11.3, -9.0, -7.5, -6.3], "spread": [0.7, 0.5, 0.5, 0.4]}}]}, "run_times": ["placing of the adsorbate's starts, by geometry alone: 4 s on 4 vCPUs (Intel Xeon).", "relaxations with a learned potential, and not DFT, 2 runs (109 atoms): 2 to 18 s each on one shared H100.", "anneals by molecular dynamics, and relaxations with a learned potential, and not DFT, 2 runs (109 atoms): 40 to 51 s each on one shared H100.", "search for poses with the learned potential PET-MAD-S 1.6.0 and D3 (109 atoms): 651 s on 16 vCPUs (Intel Xeon).", "r²SCAN+rVV10 relaxation, with the learned potential PET-MAD choosing the steps, 5 runs (104 to 109 atoms): 114 to 501 s each on 16 vCPUs (AMD EPYC, Intel Xeon).", "r²SCAN+rVV10 single point, with a search for lower electronic states, 4 runs (104 to 109 atoms): 718 to 2,529 s each on 16 vCPUs (AMD EPYC, Intel Xeon).", "r²SCAN+rVV10 relaxation of a molecule in the DFT code, with the learned potential PET-MAD choosing the steps (5 atoms): 16 s on 8 vCPUs (AMD EPYC).", "r²SCAN+rVV10 single point of a molecule in the DFT code, with a search for lower electronic states (5 atoms): 25 s on 8 vCPUs (AMD EPYC).", "search for the step's paths with the learned potential PET-MAD and D3(BJ) (109 atoms): 1,813 s on 32 vCPUs (AMD EPYC).", "r²SCAN+rVV10 search for saddles and their ends in the DFT code, with the learned potential PET-MAD choosing the steps, 2 runs (109 atoms): 3,193 to 6,925 s each on 32 vCPUs (AMD EPYC).", "r²SCAN+rVV10 single point, with a search for lower electronic states, 3 runs (109 atoms): 360 to 454 s each on 32 vCPUs (AMD EPYC).", "rev-vdW-DF2 single point of a molecule in the DFT code, with a search for lower electronic states (5 atoms): 19 s on 8 vCPUs (AMD EPYC).", "optB88-vdW single point of a molecule in the DFT code, with a search for lower electronic states (5 atoms): 19 s on 8 vCPUs (AMD EPYC).", "RPBE single point of a molecule in the DFT code, with a search for lower electronic states (5 atoms): 11 s on 8 vCPUs (AMD EPYC).", "rev-vdW-DF2 single point, with a search for lower electronic states, 2 runs (104 to 109 atoms): 502 to 510 s each on 16 vCPUs (AMD EPYC, Intel Xeon).", "optB88-vdW single point, with a search for lower electronic states, 2 runs (104 to 109 atoms): 279 to 1,406 s each on 16 vCPUs (AMD EPYC, Intel Xeon).", "RPBE single point, with a search for lower electronic states, 2 runs (104 to 109 atoms): 435 to 505 s each on 16 vCPUs (AMD EPYC).", "rev-vdW-DF2 single points on 3 structures in the DFT code, with a search for lower electronic states (109 atoms): 1,120 s on 32 vCPUs (Intel Xeon).", "optB88-vdW single points on 3 structures in the DFT code, with a search for lower electronic states (109 atoms): 1,844 s on 32 vCPUs (Intel Xeon).", "RPBE single points on 3 structures in the DFT code, with a search for lower electronic states (109 atoms): 2,295 s on 32 vCPUs (Intel Xeon).", "r²SCAN+rVV10 force constants by finite differences in the DFT code, 4 runs (104 to 109 atoms): 307 to 2,518 s each on 16 vCPUs (AMD EPYC, Intel Xeon).", "r²SCAN+rVV10 force constants by finite differences in the DFT code (5 atoms): 155 s on 8 vCPUs (AMD EPYC).", "r²SCAN+rVV10 force constants by finite differences in the DFT code, 4 runs (109 atoms): 1,017 to 4,153 s each on 32 vCPUs (AMD EPYC, Intel Xeon)."]}